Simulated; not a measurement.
{"material": "amorphous Si₆₇La₂₇Ba₆ oxide", "family": "optical oxide films and glasses", "design": {"base": "Si", "second": "La", "second_percent": 27, "third": "Ba", "third_percent": 6, "fourth": null, "fourth_percent": 0}, "nominal_atomic_percent": {"Ba": 2.14, "La": 9.63, "O": 64.35, "Si": 23.89}, "method": "The learned potential PET-MAD-S 1.6 cooled 6 melts of about 101 atoms (starting temperature 3900 to 4400 K) at 85 to 97 K/ps, with its pressure corrected to DFT's, to 45% of their starting temperature, and then to 300 K in a few ps. r²SCAN+rVV10 then relaxed each glass's atoms and volume at 0 K. Springs kept the hot anions from pairing. So fast a quench leaves more disorder than a real glass has, and the composition may really crystallise or unmix. VASP then calculated the cells in r²SCAN+rVV10 at one k-point, without spin. A cell counts as relaxed if no force is over 0.15 eV/Å. A learned potential proposes how the ions follow a strain or a field, and directions in which it slides are pinned. That can leave one cell's modulus a fifth too high. The moduli are Voigt's averages, an upper bound. Neighbours are counted within 1.32 times the cation's usual distance to its three nearest anions, and their means are over the cations. The mean bond length averages each kind of bond's median. The formation energy is from the elements' crystals and molecules, whose runs had their own cutoff and k-meshes, with no correction. ε∞ and the Born charges are plain r²SCAN's. The spectrum is VASP's r²SCAN+U, with a U of 3 eV on La's 4f shell, in Dudarev's form. It is of independent electrons on a 2×2×2 mesh, with the empty bands raised by HSE06's shift from r²SCAN+U's levels. Tauc's line is fitted where α is 30,000 to 200,000 per cm, and no gap is given where it ends well below the cells' lowest transitions. The index is at 633 nm, from ε∞ in a finite field, with that spectrum's dispersion.", "check_against_measurements": {"summary": "Against measurements on dense films and bulk glasses of oxides and oxynitrides, this method's mean error, and its root-mean-square error in a change, were: density 1% low and 5% (45 cases); Young's modulus 18% low and 21% (29 cases); index 1% high and 3% (34 cases); dielectric constant κ 3% low and 37% (76 cases); Tauc gap 13% low and 23% (31 cases, and 1 with no value). Over amorphous materials of all sorts, they were 1% high and 2% for 50 bond lengths, and 1% high and 13% for 53 coordination numbers. No formation energy or thermal conductivity was compared. Those cases had no U on La, so the Tauc gap and the index with it haven't been compared with measurements.", "properties": {"density": {"bar": "met", "least_change_taken_as_resolved": "12%"}, "Young's modulus": {"bar": "missed, with an error in a change of 21% (23% among films), against a bar of 11% and 64% for predicting no change", "least_change_taken_as_resolved": "26%"}, "refractive index": {"bar": "missed, with an error in a change of 4.1% among films, against a bar of 3.5% and 19% for predicting no change", "least_change_taken_as_resolved": "7%"}, "dielectric constant κ": {"bar": "missed, with an error in a change of 37% (45% among films), against a bar of 15% and 90% for predicting no change", "least_change_taken_as_resolved": "57%"}, "Tauc gap": {"bar": "missed, with an error in a change of 23%, against a bar of 9% and 39% for predicting no change", "least_change_taken_as_resolved": "26%"}, "mean bond length": {"bar": "missed, with an error in a change of 2.7% among films, against a bar of 2% and 22% for predicting no change", "least_change_taken_as_resolved": "4%"}, "mean coordination number": {"bar": "missed, with an error in a change of 13% (15% among films), against a bar of 10% and 69% for predicting no change", "least_change_taken_as_resolved": "17%"}}}, "density_g_per_cm3": {"mean": 3.904, "standard_error": 0.056, "cells": 6}, "youngs_modulus_gpa": {"mean": 72.17, "standard_error": 4.829, "cells": 6}, "refractive_index": {"mean": 1.696, "standard_error": 0.014, "cells": 4}, "static_dielectric_constant": {"mean": 9.838, "standard_error": 0.371, "cells": 4}, "tauc_gap_ev": {"mean": 6.382, "standard_error": 0.016, "cells": 4}, "mean_coordination": {"mean": 5.12, "standard_error": 0.075, "cells": 6}, "mean_bond_length_angstrom": {"mean": 2.086, "standard_error": 0.012, "cells": 6}, "formation_energy_ev_per_atom": {"mean": -3.235, "standard_error": 0.011, "cells": 6}, "reuss_lower_bound_on_youngs_modulus_gpa": 62.861, "neighbours": {"Ba": {"O": {"number": 8.769, "median_distance_angstrom": 2.897}}, "La": {"O": {"number": 7.052, "median_distance_angstrom": 2.51}}, "O": {"Ba": {"number": 0.292, "median_distance_angstrom": 2.897}, "La": {"number": 1.049, "median_distance_angstrom": 2.51}, "Si": {"number": 1.495, "median_distance_angstrom": 1.631}}, "Si": {"O": {"number": 4.021, "median_distance_angstrom": 1.631}}}, "spectrum": {"note": "Near and below the gap it includes the defect states that so fast a quench leaves.", "photon_energy_ev": [5.4, 5.9, 6.4, 6.9, 7.4, 7.9, 8.4, 8.9, 9.4], "epsilon_2": [0.0, 0.001, 0.024, 0.159, 0.484, 1.063, 1.814, 2.35, 2.615]}, "notes_on_the_results": {"remarks": ["HSE06's highest filled and lowest empty levels at Γ, which may be a defect's, lie 5.89, 6.14, 5.81, 5.96 eV apart in the cells. It puts the six levels on each side of the gap 1.17 eV further apart, on average, than r²SCAN+U does.", "Tauc's line is fitted to the cells' mean r²SCAN+U spectrum of independent electrons, raised by that much, where α is 30,000 to 200,000 cm⁻¹. α first reaches 10,000 cm⁻¹ at 6.65 eV and 100,000 cm⁻¹ at 7.50 eV.", "The cells' own indices are 1.702, 1.731, 1.681, 1.670, and those cells' mean density is 3.879 g/cm³."]}, "run_times": ["melt and quench on the learned potential PET-MAD-S 1.6 (with VASP's single points, to correct its pressure), 6 runs (98 to 104 atoms): 7,588 to 11,024 s each on 4 vCPUs (AMD EPYC).", "r²SCAN+rVV10 relaxation in VASP, 6 runs (98 to 104 atoms): 388 to 2,863 s each on 16 vCPUs (AMD EPYC).", "r²SCAN response to a field in VASP, 4 runs (101 to 104 atoms): 1,734 to 2,878 s each on 16 vCPUs (AMD EPYC).", "r²SCAN response to a field in VASP (again, by damped steps, as the Born charges had missed their sum rule) (101 atoms): 2,984 s on 16 vCPUs (AMD EPYC).", "r²SCAN+rVV10 force constants in VASP, 4 runs (101 to 104 atoms): 960 to 1,885 s each on 16 vCPUs (AMD EPYC).", "r²SCAN+rVV10 elastic constants in VASP, 6 runs (98 to 104 atoms): 964 to 1,851 s each on 16 vCPUs (AMD EPYC, Intel Xeon).", "HSE06 levels in VASP, 4 runs (101 to 104 atoms): 243 to 637 s each on 16 vCPUs (AMD EPYC).", "r²SCAN+U levels in VASP, 4 runs (101 to 104 atoms): 166 to 275 s each on 4 vCPUs (AMD EPYC, Intel Xeon).", "r²SCAN+U optical spectrum in VASP, 4 runs (101 to 104 atoms): 569 to 790 s each on 16 vCPUs (AMD EPYC, Intel Xeon)."]}